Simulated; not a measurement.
{"formula": "C14H13NO2", "space_group": "P-1", "property": "orbital make-up of the electronic states", "method": {"name": "r²SCAN+rVV10, with Löwdin's projections of the states", "program": "our DFT code", "known_error": "In our tests on 61 crystals, our DFT code and VASP agreed within 0.05 eV on a centre and 1 point on a share nine times in ten, but another choice of orbitals often changes a share by 10 to 60% of itself, and typically moves a centre by 0.1 eV, or by 0.3 for an early metal's d and 0.7 for a metal's p."}, "notes": ["Our DFT code projects the states on free atoms' orbitals, made orthogonal by Löwdin's method, and our own script averages over energy, so counts and shares are approximate.", "A shell's centre is the mean energy of the middle 80% of its filled states, over all its element's atoms, and its marks are the means around their 10% and 90% points. Its count includes its share of the bonds, so a formally empty shell has one too.", "Energies are from the valence-band top, and states are counted down to −12 eV. A shell may have gaps between its marks, so its centre is a mean and needn't be a level. Weight in a distant band can pull a mark far out, and the centre too.", "The shares of the highest filled and the lowest empty state are means over any states that are degenerate with them. Those within 0.3 eV can differ, since a flatter band nearby can outweigh that state.", "The rest of the states lies in shells that aren't named, such as most elements' outer s, or in no orbital, as between the atoms.", "The remaining notes are on the crystal's structure and ground state.", "In a crystal of molecules, the gap in r²SCAN+rVV10 was typically 35 to 45% narrower than by G₀W₀ in our tests."], "caution": "Some of these results are doubtful; see the notes after them.", "structure": {"cell": {"a": 6.319, "b": 7.143, "c": 13.349, "alpha": 90.71, "beta": 93.15, "gamma": 113.14}, "sites": [["C", "2i", -0.0007, 0.3659, 0.1131], ["C", "2i", 0.0225, 0.9348, 0.668], ["C", "2i", 0.0323, 0.0986, 0.7276], ["C", "2i", 0.0333, 0.5058, 0.8118], ["C", "2i", 0.1401, 0.8253, 0.2846], ["C", "2i", 0.1589, 0.1606, 0.4043], ["C", "2i", 0.1643, 0.3374, 0.4677], ["C", "2i", 0.1842, 0.8172, 0.918], ["C", "2i", 0.2175, 0.4221, 0.066], ["C", "2i", 0.2529, 0.5665, 0.7739], ["C", "2i", 0.3226, 0.92, 0.3561], ["C", "2i", 0.3321, 0.0861, 0.4143], ["C", "2i", 0.3984, 0.8732, 0.8803], ["C", "2i", 0.4315, 0.7441, 0.8089], ["H", "2i", 0.0102, 0.2938, 0.5103], ["H", "2i", 0.1561, 0.8761, 0.6795], ["H", "2i", 0.1695, 0.1635, 0.786], ["H", "2i", 0.1687, 0.4641, 0.4213], ["H", "2i", 0.1536, 0.9144, 0.9733], ["H", "2i", 0.2815, 0.4728, 0.7164], ["H", "2i", 0.3003, 0.6856, 0.1962], ["H", "2i", 0.3143, 0.3925, 0.5213], ["H", "2i", 0.3766, 0.3497, 0.9647], ["H", "2i", 0.4599, 0.8648, 0.364], ["H", "2i", 0.4783, 0.1598, 0.4678], ["H", "2i", 0.4005, 0.2162, 0.2206], ["H", "2i", 0.4615, -0.0139, 0.0938], ["O", "2i", 0.2208, 0.2953, 0.9942], ["O", "2i", 0.391, 0.5795, 0.0905], ["N", "2i", 0.1466, 0.6674, 0.2233]], "relaxed_in": "r²SCAN+rVV10", "starting_structure": "a measured one from the Crystallography Open Database"}, "values": {"filled_shells": {"C 2p": {"electrons_per_atom": 2.7, "centre_eV": -5.25, "lower_mark_eV": -9.6, "upper_mark_eV": -1.6}, "H 1s": {"electrons_per_atom": 0.6, "centre_eV": -6.2, "lower_mark_eV": -10.2, "upper_mark_eV": -3.7}, "O 2p": {"electrons_per_atom": 4.5, "centre_eV": -5.0, "lower_mark_eV": -9.0, "upper_mark_eV": -2.3}, "N 2p": {"electrons_per_atom": 3.6, "centre_eV": -5.9, "lower_mark_eV": -10.3, "upper_mark_eV": -0.4}}, "shares_within_0.3_eV_of_the_valence_band_top_percent": {"C 2p": 66, "N 2p": 28, "O 2p": 3, "H 1s": 1, "the rest": 2}, "shares_within_0.3_eV_of_the_conduction_band_bottom_percent": {"C 2p": 77, "O 2p": 15, "N 2p": 3, "H 1s": 1, "the rest": 5}, "shares_of_the_highest_filled_state_percent": {"C 2p": 67, "N 2p": 27, "O 2p": 3, "H 1s": 2, "the rest": 2}, "shares_of_the_lowest_empty_state_percent": {"C 2p": 76, "O 2p": 16, "N 2p": 2, "H 1s": 1, "the rest": 5}}, "ground_state": {"method": "r²SCAN+rVV10", "program": "our DFT code", "energy_above_hull_meV_per_atom": 152, "magnetic_order": "none"}, "notes_on_the_results": {"notes": ["What a shell has below the lowest energy that is counted, as in the 2s bands of N, O and F, is left out, so its count can be short. That limit may run through a band here, so the marks and centres of H 1s and N 2p may depend on it.", "The remaining notes are on the crystal's structure and ground state.", "Its volume ends 8% smaller than in the measured structure from which it began. The calculation leaves out thermal and zero-point expansion."]}, "run_times": {"this_property": ["Our DFT code, r²SCAN+rVV10 single point with density of states (60 atoms, 60 k-points, 450-point k-mesh for the density of states): 2.9 min on 16 vCPUs (AMD EPYC)."]}}